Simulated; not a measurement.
{"formula": "Ag3Sc(AsO4)2", "space_group": "C2/m", "property": "quasiparticle band gap", "method": {"name": "G₀W₀ from r²SCAN with the DFT code's correction for the incomplete basis, without phonons or spin–orbit coupling, but for the values that name the coupling", "program": "The DFT code, with the basis correction from", "known_error": "In our tests on 29 compounds of Ag, G₀W₀ from r²SCAN with the basis correction and the self-energy's diagonal alone missed 16 measured band gaps by 0.2 eV on average (by 7% in the median) and by 0.4 at worst, and was too wide in 4 and too narrow in 12. It lay from 0.27 eV below to 0.70 eV above the 13 measured optical gaps, which excitons can lower, and differed from them by 9% in the median. Spin–orbit coupling was included in those tests."}, "notes": ["For the gap with spin–orbit coupling, each band edge is moved as the coupling moves it in r²SCAN.", "Excitons absorb light below this gap: by some tens of meV in a covalent semiconductor, by up to several tenths of an eV in an oxide, and by 1 to 4 eV where molecular ions or separate groups, such as NO₂⁻ or VO₄³⁻, hold them.", "Coordinates of k are in the reciprocal axes of the conventional cell."], "structure": {"cell": {"a": 9.068, "b": 5.736, "c": 7.207, "beta": 94.28}, "sites": [["Ag", "2a", 0, 0, 0], ["Ag", "4i", 0.3265, 0, 0.8006], ["Sc", "2c", 0, 0, 0.5], ["As", "4i", 0.3407, 0, 0.2904], ["O", "4i", 0.2281, 0, 0.4659], ["O", "4i", 0.2403, 0, 0.0852], ["O", "8j", 0.0442, 0.2647, 0.7003]], "relaxed_in": "r²SCAN", "starting_structure": "a calculated one, made by putting other elements into a structure from the Materials Project or the Crystallography Open Database and relaxing it with the learned potential PET-OMat"}, "values": {"band_gap_eV": 3.43, "gap_type": "indirect", "valence_top_at": "zone-boundary point k = (0.5, 0.5, −0.5)", "conduction_bottom_at": "Γ", "least_direct_gap_eV": 3.66, "least_direct_gap_at": "Γ", "numerical_error_eV": 0.26, "quasiparticle_weight_at_valence_top": 0.76, "quasiparticle_weight_at_conduction_bottom": 0.82, "gap_between_the_same_states_in_r²SCAN_eV": 1.43, "gap_between_the_same_states_with_bare_exchange_eV": 10.9, "band_gap_with_spin_orbit_eV": 3.4, "least_direct_gap_with_spin_orbit_eV": 3.62}, "ground_state": {"method": "r²SCAN", "program": "dft", "energy_above_hull_meV_per_atom": 17, "band_gap_eV": 1.43, "magnetic_order": "none"}, "notes_on_the_results": {"notes": ["On 72 k-points, with the screening and the empty bands cut off at 100 eV, G₀W₀'s gap is an unconverged 2.80 eV between the final edge states. Extrapolating the mesh, from 32 and 72 points, changes that by 0.00 eV. The DFT code's own correction for the incomplete basis, taken from two further runs on that finer mesh, one without it and one with it and with the program's own choice of bands and screening cutoff, changes it by +0.64 eV. The numerical error is about ±0.26 eV, mostly from the basis. The basis's share of that error isn't measured for this crystal, but is taken as 40% of the correction, and at least 0.25 eV.", "G₀W₀ more than doubles r²SCAN's gap, so it depends more than usual on that start. In our tests on 14 such crystals (with an extrapolated basis), a start from HSE06 gave 0.1 to 1.3 eV more, with a median of 0.45.", "The compact d levels of Ag converge very slowly with the basis in GW, so where they form a band edge, the gap rests on the DFT code's correction for that basis, and may be off by a few tenths of an eV.", "As is usual, this G₀W₀ takes only the self-energy's diagonal, and linearises the quasiparticle equation. The weights Z are from the runs without the basis correction.", "The DFT code gives the quasiparticle levels and their correction for the basis, and our own scripts extrapolate them in k-points and interpolate them onto a denser mesh of k-points."]}, "run_times": {"this_property": ["G₀W₀@r²SCAN quasiparticle energies with their ground state, 2 runs (14 atoms, 497 bands, 100 eV screening cutoff): 20 s (32 k-points) and 25 s (72 k-points) on 16 vCPUs (Intel Xeon).", "r²SCAN single point with band energies, 2 runs (14 atoms, 48 k-points): 7 s (bands at 1 k-point) and 9 s (bands at 26 k-points) on 4 vCPUs (Intel Xeon).", "G₀W₀@r²SCAN quasiparticle energies without the basis correction, with their ground state (14 atoms, 72 k-points, 497 bands, 100 eV screening cutoff): 3.9 min on 4 vCPUs (Intel Xeon).", "G₀W₀@r²SCAN quasiparticle energies with the basis correction, with their ground state (14 atoms, 72 k-points, 334 bands, 100 eV screening cutoff): 4.7 min on 4 vCPUs (Intel Xeon).", "r²SCAN+SOC single point with band energies (14 atoms, 48 k-points, with a search for the band edges over many further k-points): 19 s on 16 vCPUs (Intel Xeon).", "Together these used 53 vCPU-minutes."]}}